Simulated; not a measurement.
{"formula": "CaBi6V4O20", "space_group": "P-1", "property": "point defect", "of": {"defect": "La on Ca's site"}, "method": {"name": "r²SCAN supercell at one k-point, searched from several starting structures in PBEsol, corrected for its size, and set against HSE06's band edges", "program": "VASP 6.6.1, with our DFT code for the band edges and the permittivity, and pydefect 0.10.1 for the correction"}, "notes": ["Charges from +1 to −1 were calculated, in a supercell of 93 atoms whose images lie 10.5 Å apart. There, at one mean-value k-point, away from Γ, VASP relaxed ten defect structures with PBEsol, and then, with r²SCAN, the best at each charge that the defect held. A relaxation stops, often at its first step in the second functional, once it is predicted to gain under 4 meV more in the first or 8 meV in the second, and that gain is counted. One that runs out of steps may have up to 50 meV left. The size correction (after Kumagai and Oba) uses a static permittivity of 23 to 79 by axis.", "Only the nearest neighbours are listed, so longer bonds may be left out. In such a compound of Bi and V, HSE06's gap may be too wide as well as too narrow, and the levels' depths err with it. The edges' error also passes into the formation energies of charged states, and of those with a shallow or localised carrier.", "The remaining notes are on the crystal's structure and ground state.", "With spin–orbit coupling a gap in r²SCAN is usually too narrow, so it needn't be nearer the real one than the gap without."], "caution": "Some of these results are doubtful; see the notes after them.", "structure": {"cell": {"a": 7.069, "b": 7.882, "c": 9.441, "alpha": 106.35, "beta": 94.35, "gamma": 112.91}, "sites": [["Ca", "1a", 0, 0, 0], ["Bi", "2i", 0.1975, 0.7113, 0.6714], ["Bi", "2i", 0.3491, 0.1334, 0.5214], ["Bi", "2i", 0.4205, 0.7896, 0.0699], ["V", "2i", 0.0553, 0.2704, 0.7635], ["V", "2i", 0.3363, 0.3845, 0.2543], ["O", "2i", 0.0611, 0.8052, 0.4214], ["O", "2i", 0.0961, 0.2243, 0.2652], ["O", "2i", 0.1181, 0.8355, 0.1341], ["O", "2i", 0.1653, 0.5232, 0.8351], ["O", "2i", 0.2462, 0.1882, 0.7595], ["O", "2i", 0.3366, 0.9094, 0.8939], ["O", "2i", 0.3449, 0.2925, 0.0697], ["O", "2i", 0.3565, 0.6188, 0.3082], ["O", "2i", 0.4488, 0.9651, 0.6286], ["O", "2i", 0.4675, 0.6226, 0.6332]], "relaxed_in": "r²SCAN", "starting_structure": "a calculated one from the Materials Cloud three-dimensional crystals database, as copied in the data set Massive Atomic Diversity"}, "values": {"host_band_gap_eV": 3.98, "stable_charges": [1], "further_charges_may_be_stable": true, "transition_levels": [], "formation_energy_with_fermi_level_at_valence_band_top_eV": {"+1": -2.75}, "formation_energy_with_fermi_level_in_mid_gap_eV": -0.76, "growth_for_these_energies": {"favours_the_defect": "most", "chemical_potentials_from_elements_at_0_K_eV": {"La": -7.42, "Ca": -5.94}, "in_equilibrium_with": ["solid Bi₆V₃O₁₆ from the Materials Project", "solid LaVO₄ from the Materials Project"]}}, "ground_state": {"method": "r²SCAN", "program": "our DFT code", "energy_above_hull_meV_per_atom": 0, "magnetic_order": "none"}, "notes_on_the_results": {"notes": ["Aligned by the mean electrostatic potential, HSE06's valence-band top lies 0.47 eV below r²SCAN's, and its conduction-band bottom 0.43 eV above r²SCAN's, whose gap is 3.08 eV with the supercell's settings. These values leave out spin–orbit coupling, which narrows the ground state's gap by 0.16 eV. Unless it is said below, a deep level stays put while those edges move, so its depth changes by that edge's shift.", "It isn't known whether the defect can turn negative.", "At a charge of +1, it has 8 O at 2.43 to 2.81 Å, where Ca had 8 O at 2.36 to 2.91 Å. At a charge of 0 the defect has the localised electron. 76% of its orbital is on one V, with 6% on one O nearby. The V's 4 bonds to O, of 1.72 Å, lengthen by between 0.03 and 0.09 Å.", "The following capture's numbers are only for information, and aren't settled, since the energy of one of its two charges isn't. At a charge of 0 the defect can capture a hole from the valence-band top, which frees 3.24 eV. The atoms then move, by 3.1 amu^½ Å in mass-weighted distance, and give 0.98 eV to phonons, so the emission peaks at 2.26 eV. Of that relaxation, 0.29 eV is the correction for the cell's size, mostly for the ions' polarisation beyond it. The motion and its forces are only those within the cell. By the forces that set off that motion, the phonons' mean energy is 76 meV, and so the Huang–Rhys factor is 13. That makes the band 0.64 eV wide at half its height in the cold, and 0.68 eV at 300 K. The two states' parabolas cross 1.3 eV up, which is the classical barrier to capture without light. Any error in HSE06's gap passes into these energies.", "Where La has a partly filled d or f shell, its levels are less sure, since r²SCAN misplaces such a shell. At a charge of −1 the extra electrons spread widely from each of the search's usual starting structures that settled in PBEsol, whose conduction band lies too low. So four distorted starting structures were relaxed again at a k-point where that band lies 0.06 eV higher. None gave a settled structure with those electrons localised in the gap. A DX centre isn't ruled out.", "An electron traps itself beside it by 0.74 eV, and in the perfect crystal by 0.64 eV, so the defect hardly binds it, and the energy and levels at a charge of 0 aren't counted.", "These numbers aren't settled, and are only for information. With the Fermi level at the valence-band top, the formation energy came out at 0.48 eV at a charge of 0. A localised carrier's energy is from an orbital of the distorted cell without it, and moves with its band edge from r²SCAN to HSE06. Counted from the valence-band top, the runs put the level (+1/0) at 3.24 eV.", "O₂ is taken as no richer than at 1000 K and 1 bar, and all else is at 0 K. With the Fermi level less than 2.75 eV above the valence-band top its energy is below zero, so it would form until it had pushed the Fermi level back.", "The remaining notes are on the crystal's structure and ground state.", "The ground state's band edges weren't searched for again with spin–orbit coupling, so its gap with that may be too wide.", "Without spin–orbit coupling, a wide gap in r²SCAN of an oxide of Bi is typically within about 10% of the measured edge of absorption."], "on_the_method": {"known_error": "Twenty donors' levels were 0.15 eV from measured ones on average, but the seven deeper than 0.1 eV were 0.4 off and the worst 1.4; formation energies were 0.5 eV off for Schottky and Frenkel pairs, nearly all in halides, and a like calculation of neutral oxygen vacancies was 0.8 eV off."}}, "run_times": {"this_property": ["Our DFT code, r²SCAN single point (31 atoms, 24 k-points): 11 s on 16 vCPUs (AMD EPYC).", "Our DFT code, HSE06 single point with band energies (31 atoms, 18 k-points, bands at 4 k-points): 3.7 min on 16 vCPUs (AMD EPYC).", "Our DFT code, r²SCAN single point with band energies (31 atoms, 48 k-points, bands at 4 k-points): 14 s on 16 vCPUs (AMD EPYC).", "Our DFT code, r²SCAN DFPT Γ-point phonons, permittivity and Born charges with their ground state (31 atoms, 24 k-points, further k-points of its own for the field's response): 2.0 min on 16 vCPUs (AMD EPYC).", "Our DFT code, r²SCAN DFPT Γ-point phonons with their ground state (31 atoms, 100 k-points): 6.3 min on 16 vCPUs (AMD EPYC).", "pydefect, finite-size charge corrections, 13 runs: 2 to 4 s each on 4 vCPUs, summing to 36 s.", "Its runs, timed or not, include those on the perfect crystal, and any on an element, but not those behind its hull of competing phases."]}}